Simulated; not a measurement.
{"formula": "AcHTe", "space_group": "P-6m2", "property": "effective masses", "method": {"name": "r²SCAN+rVV10 without spin–orbit coupling or phonons, as the bare bands' conductivity masses, averaged over each edge's carriers at 300 K", "program": "The DFT code and BoltzTraP2 26.3.1", "known_error": "In our tests against HSE06 with spin–orbit coupling, r²SCAN's mean masses were 8% off for the electrons of 12 semiconductors and 13% off for the holes of nine, which were mostly too light."}, "notes": ["A carrier's mass is the harmonic mean over directions.", "The distance to the next band is the least at one k-point, among the states within 0.1 eV of the edge.", "Spin–orbit coupling on its heavy atoms can change the masses markedly.", "The remaining notes are on the crystal's structure and ground state.", "The gap in r²SCAN+rVV10 is typically 20 to 30% too narrow, by our tests.", "With spin–orbit coupling a gap in r²SCAN+rVV10 is usually too narrow, so it needn't be nearer the real one than the gap without."], "values": {"electron_mass_mₑ": 0.28, "electron_masses_by_direction_mₑ": {"in the ab plane": 0.23, "along c": 0.51}, "electron_density_of_states_mass_mₑ": 0.29, "effective_density_of_conduction_states_at_300_K_per_cm3": 4e+18, "conduction_bottom_at": "Γ", "distance_to_the_next_conduction_band_eV": 1.96, "hole_mass_mₑ": 1.2, "hole_masses_by_direction_mₑ": {"in the ab plane": 1.2, "along c": 1.3}, "hole_density_of_states_mass_mₑ": 4.5, "effective_density_of_valence_states_at_300_K_per_cm3": 2.4e+20, "valence_top_at": "A", "distance_to_the_next_valence_band_eV": 0.0}, "structure": {"cell": {"a": 4.383, "c": 4.573}, "sites": [["Ac", "1a", 0, 0, 0], ["H", "1c", "1/3", "2/3", 0], ["Te", "1f", "2/3", "1/3", 0.5]], "relaxed_in": "r²SCAN+rVV10", "starting_structure": "a calculated one from the Alexandria database"}, "ground_state": {"method": "r²SCAN+rVV10", "program": "dft", "energy_above_hull_meV_per_atom": 0, "magnetic_order": "none"}, "run_times": {"this_property": ["r²SCAN+rVV10 single point with band energies, 6 runs (3 atoms, 135 k-points): from 7 s (bands at 62 k-points) to 26 s (bands at 320 k-points) on 4 vCPUs (Intel Xeon), summing to 82 s.", "BoltzTraP2, band interpolation and Boltzmann transport (3 atoms, 4 bands, 607 irreducible k-points): 66 s on 4 vCPUs (AMD EPYC).", "Together these used 9.9 vCPU-minutes."]}}